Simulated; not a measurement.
{"formula": "Ag2MgSiSe4", "space_group": "I-42m", "property": "Seebeck coefficient against doping and temperature", "of": {"carriers": "holes"}, "method": {"name": "Boltzmann equation at a constant relaxation time, on r²SCAN's bands with spin–orbit coupling and without rVV10", "program": "The DFT code and BoltzTraP2 26.3.1", "known_error": "In our only tests with gaps over 1 eV in r²SCAN, on three oxides and TiCoSb, whose gaps reach 2.2 eV, it fell short of all 14 measured coefficients, typically by a third."}, "notes": ["BoltzTraP2 interpolated the bands from 148 k-points that symmetry leaves distinct, and misses further points near the edges by about 1 meV.", "Each mass is that of one parabolic band with as many holes and the same conductivity or Seebeck coefficient.", "The values without an axis are for grains of all orientations side by side.", "While one sign of carrier conducts, the coefficient depends on how the relaxation time changes with energy, and not on its length. The second set of values has scattering in proportion to the density of states, which in doped crystals missed measurements by more, nearly always falling short, and sometimes had the wrong sign.", "The highest power factor is sought among the dopings of 10¹⁷ to 10²¹ per cm³ that give the coefficient the carriers' own sign, and leave the Fermi level within 0.5 eV of the gap.", "Doping only moves the Fermi level in the static crystal's bands, which is crude at 10²¹ per cm³. Phonon drag and polarons are left out, and whether the crystal can be so doped or so heated isn't calculated.", "The remaining notes are on the crystal's structure and ground state.", "r²SCAN+rVV10 puts Cu's and Ag's filled d levels too high, so such a compound's gap is typically 0.6 to 1.1 eV too narrow, and can close."], "caution": "Some of these results are doubtful; see the notes after them.", "values": {"net_doping_per_cm3": [1e+18, 1e+19, 1e+20, 1e+21], "seebeck_coefficient_microvolt_per_K": {"300 K": [616, 419, 228, 75], "600 K": [708, 510, 314, 135], "900 K": [750, 560, 362, 174]}, "seebeck_coefficient_with_scattering_by_density_of_states_microvolt_per_K": {"300 K": [508, 316, 157, 31], "600 K": [634, 436, 244, 76], "900 K": [332, 492, 301, 120]}, "seebeck_coefficient_by_axis_microvolt_per_K": {"a": {"300 K": [614, 417, 225, 73], "600 K": [704, 506, 310, 133], "900 K": [748, 557, 360, 171]}, "c": {"300 K": [630, 433, 246, 85], "600 K": [725, 526, 330, 146], "900 K": [756, 573, 376, 184]}}, "conductivity_over_relaxation_time_1e18_per_ohm_m_s": {"300 K": [0.026, 0.26, 2.5, 20], "600 K": [0.021, 0.21, 2.0, 17], "900 K": [0.017, 0.17, 1.7, 15]}, "conductivity_over_relaxation_time_by_axis_1e18_per_ohm_m_s": {"a": {"300 K": [0.033, 0.33, 3.2, 25], "600 K": [0.026, 0.26, 2.6, 22], "900 K": [0.021, 0.21, 2.1, 18]}, "c": {"300 K": [0.011, 0.11, 1.0, 11], "600 K": [0.0099, 0.099, 0.98, 9.2], "900 K": [0.0087, 0.086, 0.85, 7.9]}}, "undoped_seebeck_coefficient_microvolt_per_K": {"900 K": -531}, "undoped_seebeck_coefficient_with_scattering_by_density_of_states_microvolt_per_K": {"900 K": -672}, "undoped_seebeck_coefficient_by_axis_microvolt_per_K": {"a": {"900 K": -496}, "c": {"900 K": -616}}, "undoped_conductivity_over_relaxation_time_1e18_per_ohm_m_s": {"900 K": 0.0036}, "undoped_conductivity_over_relaxation_time_by_axis_1e18_per_ohm_m_s": {"a": {"900 K": 0.0039}, "c": {"900 K": 0.0031}}, "undoped_carriers_of_each_sign_per_cm3": {"900 K": 2.4e+16}, "fermi_level_below_the_valence_band_top_eV": {"300 K": [-0.11, -0.05, 0.02, 0.13], "600 K": [-0.29, -0.17, -0.05, 0.1], "900 K": [-0.5, -0.32, -0.14, 0.06]}, "conductivity_mass_in_electron_masses": {"300 K": [1.1, 1.1, 1.1, 1.4], "600 K": [1.4, 1.4, 1.4, 1.6], "900 K": [1.7, 1.7, 1.7, 1.9]}, "seebeck_mass_in_electron_masses": {"300 K": [2.6, 2.6, 2.6, 2.6], "600 K": [2.6, 2.6, 2.6, 2.6], "900 K": [2.6, 2.6, 2.6, 2.5]}, "highest_power_factor_over_relaxation_time_1e10_W_per_m_K2_s": {"300 K": 15, "600 K": 33, "900 K": 44}, "doping_at_that_power_factor_per_cm3": {"300 K": 3e+20, "600 K": 7e+20, "900 K": 1e+21}, "seebeck_coefficient_at_that_power_factor_microvolt_per_K": {"300 K": 152, "600 K": 162, "900 K": 177}, "gap_of_these_bands_eV": 1.26}, "structure": {"cell": {"a": 5.743, "c": 12.034}, "sites": [["Ag", "4d", 0, 0.5, 0.25], ["Mg", "2a", 0, 0, 0], ["Si", "2b", 0, 0, 0.5], ["Se", "8i", 0.2267, 0.2267, 0.3874]], "relaxed_in": "r²SCAN+rVV10", "starting_structure": "a calculated one, made by putting other elements into a structure from the Materials Project or the Crystallography Open Database and relaxing it with the learned potential PET-OMat"}, "ground_state": {"method": "r²SCAN+rVV10", "program": "dft", "energy_above_hull_meV_per_atom": 55, "magnetic_order": "none"}, "notes_on_the_results": {"notes": ["The bands have a gap of 1.26 eV, against a gap of 1.28 eV without spin–orbit coupling.", "Within 0.3 eV of their top, the valence bands have maxima at Γ (one valley), at the zone-boundary point k = (0.5, 0.5, 0) (one valley, 0.02 eV lower) and at Γ (one valley, 0.09 eV lower). Here k is in the reciprocal axes of the conventional cell. Valleys with a barrier of under 15 meV between them count as one.", "At 900 K and light doping, the undoped crystal's own electrons and holes shrink the second set's values, which then hang on the gap.", "The undoped values hang on the gap, and the coefficient above all on the assumption that electrons and holes have the same relaxation time. At 900 K they hold only for a perfect crystal, since a real one's defects can outnumber so few carriers. At 300 and 600 K the gap is too wide for the sums to give them."]}, "run_times": {"this_property": ["r²SCAN single point, 2 runs (8 atoms): 7 s (75 k-points) and 11 s (200 k-points) on 4 vCPUs (AMD EPYC).", "r²SCAN single point with band energies, 3 runs (8 atoms, 75 k-points): from 8 s (bands at 10 k-points) to 17 s (bands at 50 k-points) on 4 vCPUs (AMD EPYC), summing to 35 s.", "r²SCAN+SOC single point with band energies, 3 runs (8 atoms, 75 k-points): from 12 s (bands at 27 k-points) to 31 s (bands at 101 k-points) on 16 vCPUs (AMD EPYC), summing to 59 s.", "r²SCAN+SOC single point with band energies (8 atoms, 75 k-points, bands at 3 k-points): 20 s on 4 vCPUs (AMD EPYC).", "BoltzTraP2, band interpolation and Boltzmann transport (8 atoms, 10 bands, 148 irreducible k-points): 8 s on 4 vCPUs (Intel Xeon).", "BoltzTraP2, band interpolation and search for valleys (8 atoms, 10 bands, 148 irreducible k-points): 7 s on 4 vCPUs (Intel Xeon).", "Together these used 22 vCPU-minutes."]}}